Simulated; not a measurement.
{"material": "Pm-3m TmAu(110) on Fd-3m TiW(110) [bcc (110)]", "family": "joints between two conductors", "design": {"substrate": "TiW", "film": "TmAu", "fit": 1}, "method": "One abrupt interface between two stoichiometric slabs in vacuum, at 0 K, with the film strained to the substrate. Indices are on the axes of each space group's standard setting. Each crystal was relaxed beforehand in r²SCAN+rVV10 in VASP. The learned potential PET-MAD ranked its faces and endings, and with D3 chose the arrangement, and but for magnetic metals and some other magnets set the film's thinning and inner displacements and each slab's far face, which DFT holds as they are. r²SCAN+rVV10 in our DFT code (PAW, 480 eV, dipole correction) relaxed up to 6 Å on each side of the interface, and the same atoms of each slab alone, for up to three pairs of endings. The values are those of the pair with the highest work of separation less the cost of its two cuts, which is the potential's less what the bare slabs gain in DFT.", "check_against_measurements": {"summary": "The works were compared with published values for 30 pairs. The 6 pairs of solid elements, whose values rest on estimated surface energies, were 0.27 J/m² off (root mean square), but the 24 of a metal on a carbide, nitride or boride, mostly measured as liquid drops and then raised by 28% (the median by which the solid metals' calculated surface energies exceed their liquids' measured surface tensions), were 1.3 J/m² too high on average, and their differences hardly beat predicting none (1.15 against 1.26 J/m²). The work functions of 41 faces, nearly all of elements, were 0.31 eV off, and 0.11 eV too low on average. Works between other compounds, and the distance, are unchecked. About a fifth of the library was added after this comparison: most of its magnets, ordered alloys and semimetals, every crystal of over 24 atoms, and those with Pr, Nd or a noble gas.", "properties": {"work of separation": {"bar": "missed, with an error in a change of 1.18 J/m², against a bar of 0.45 and 1.44 for predicting no change", "least_change_taken_as_resolved": "1.45 J/m²"}, "contact potential": {"bar": "missed, with an error in a change of 0.41 eV, against a bar of 0.30 and 0.82 for predicting no change", "least_change_taken_as_resolved": "0.45 eV"}}}, "known_limit": "Where our DFT code holds a lanthanide's 4f shell in the core, it uses pslibrary's PAW files with an added f projector. That projector was set by agreement with VASP, so a repeat in VASP isn't wholly independent.", "warnings": ["The 4f electrons of Tm are held in the core, as for a trivalent atom, by pslibrary's PAW files with an added f projector that was set by agreement with VASP.", "TiW is a small ordered cell, which stands for a crystal whose mixed atoms are usually disordered.", "Nothing tests how far the two crystals would react in time, or whether this interface could be grown. Other faces, endings or oxygen contents can give very different values."], "substrate": {"formula": "TiW", "space_group": "Fd-3m", "lattice_lengths_A": [6.341, 6.341, 6.341], "face": "(110)", "cells_in_the_ending": 1, "outer_planes_before_relaxing": "Ti₂W₂, Ti₂W₂ at 2.2 Å", "on_the_relaxed_bare_face": "each element's outermost atom lies at a depth of 0.0 Å for Ti and 0.2 Å for W", "bare_work_function_eV": 4.65}, "film": {"formula": "TmAu", "space_group": "Pm-3m", "lattice_lengths_A": [3.51, 3.51, 3.51], "face": "(110)", "cells_in_the_ending": 1, "outer_planes_before_relaxing": "TmAu, TmAu at 2.5 Å", "on_the_relaxed_bare_face": "each element's outermost atom lies at a depth of 0.0 Å for Tm and 0.1 Å for Au", "note": "The lattice lengths are the unstrained crystal's, and the bare levels the strained film's.", "bare_work_function_eV": 3.47}, "fit": "3 cells of TmAu(110) on 2 of TiW(110), with [1-11] along [001], in 56.9 Å² and 78 atoms; the film is strained by +4.3% and +4.3% in the plane and −4.2% along its normal", "values": {"work_of_separation_J_per_m2": 3.03, "shortest_distance_across_A": 2.74, "contact_potential_eV": -1.18}, "standard_errors": {}, "definitions": {"work_of_separation_J_per_m2": "The energy to part the interface into two relaxed slabs, with the film still strained.", "shortest_distance_across_A": "The shortest distance between an atom of the substrate and one of the film.", "contact_potential_eV": "The film's work function less the substrate's, on the bare faces that join."}, "search": ["the learned potential PET-MAD, with D3's dispersion, relaxed 32 placings, and has a work of separation of 3.17 J/m² for this one", "TiW ends, before relaxing and in one cell of its face, in Ti₂W₂, Ti₂W₂ at 2.2 Å", "TmAu ends, before relaxing and in one cell of its face, in TmAu, TmAu at 2.5 Å", "TiW's indices are on its ordered cell's axes, and its (110) is the (110) face of its parent bcc", "the potential has no spin, and was given Y in place of Tm"], "other_endings": [], "bonding": "shortest distance across 2.74 Å (Au–Ti, the film's atom first); contacts within 1.17 times their covalent radii and 0.7 Å of both atoms' shortest: Au–Ti 7.0 per nm² at 2.74–2.94 Å, Au–W 8.8 per nm² at 2.85–3.41 Å, Tm–W 7.0 per nm² at 2.91–3.16 Å, Tm–Ti 7.0 per nm² at 3.02–3.26 Å", "structure": {"cell_A": [[0.0, 6.341, 0.0], [-8.968, 0.0, 0.0], [0.0, 0.0, 38.4]], "symbols": "Ti Ti W W Ti Ti W W Ti Ti W W Ti Ti W W Ti Ti W W Ti Ti W W Ti Ti W W Ti Ti W W Ti Ti W W Ti Ti W W Ti Ti W W Ti Ti W W Tm Au Tm Au Tm Au Tm Au Tm Au Tm Au Tm Au Tm Au Tm Au Tm Au Tm Au Tm Au Tm Au Tm Au Tm Au", "substrate_atoms": 48, "positions_from_the_learned_potential_A": [[-4.48, 4.78, 7.42], [-2.24, 3.15, 7.41], [-2.24, 0.0, 7.6], [-4.48, 1.57, 7.6], [-2.24, 1.59, 9.7], [-4.48, 6.34, 9.7], [-4.49, 3.18, 9.66], [-2.24, 4.75, 9.66], [-4.48, 4.76, 11.92], [-2.24, 3.17, 11.92], [-2.24, 0.0, 11.92], [-4.48, 1.59, 11.92], [-2.24, 1.58, 14.16], [-4.48, 0.0, 14.16], [-4.48, 3.17, 14.15], [-2.24, 4.76, 14.15], [-4.48, 4.76, 16.38], [-2.24, 3.15, 16.37], [-2.24, 0.01, 16.41], [-4.48, 1.58, 16.42], [-2.26, 1.56, 18.65], [-4.51, 6.31, 18.64], [-4.46, 3.16, 18.58], [-2.25, 4.67, 18.53], [-8.97, 4.78, 7.42], [-6.72, 3.15, 7.41], [-6.72, 0.0, 7.6], [-0.0, 1.57, 7.6], [-6.73, 1.59, 9.7], [-0.0, 6.34, 9.7], [-0.0, 3.18, 9.66], [-6.73, 4.75, 9.66], [0.0, 4.76, 11.92], [-6.73, 3.17, 11.92], [-6.73, 0.0, 11.92], [0.0, 1.59, 11.92], [-6.72, 1.59, 14.16], [-8.96, 0.0, 14.17], [-8.97, 3.17, 14.15], [-6.72, 4.76, 14.15], [-8.97, 4.77, 16.4], [-6.71, 3.19, 16.39], [-6.72, 0.02, 16.4], [-8.96, 1.59, 16.42], [-6.75, 1.63, 18.62], [-8.96, 0.03, 18.69], [-8.95, 3.25, 18.53], [-6.65, 4.79, 18.55], [-0.94, 2.35, 30.99], [-0.95, 5.52, 30.77], [-8.41, 4.46, 28.49], [-2.44, 3.4, 28.61], [-0.93, 2.35, 26.03], [-0.93, 5.52, 26.03], [-8.42, 4.47, 23.58], [-2.43, 3.45, 23.58], [-0.79, 2.37, 21.21], [-0.99, 5.47, 21.05], [-3.93, 4.47, 30.99], [-3.94, 1.29, 30.77], [-2.43, 0.23, 28.49], [-5.43, 5.52, 28.61], [-3.92, 4.46, 26.03], [-3.92, 1.29, 26.03], [-2.44, 0.3, 23.48], [-5.38, 5.55, 23.67], [-3.93, 4.53, 21.18], [-4.07, 1.43, 20.95], [-6.92, 0.24, 30.99], [-6.92, 3.4, 30.77], [-5.42, 2.34, 28.49], [-8.42, 1.29, 28.61], [-6.91, 0.23, 26.03], [-6.91, 3.41, 26.03], [-5.44, 2.37, 23.53], [-8.37, 1.33, 23.67], [-6.93, 0.03, 21.23], [-6.79, 3.22, 20.92]], "relaxed_positions_A": [[-4.48, 4.78, 7.42], [-2.24, 3.15, 7.41], [-2.24, 0.0, 7.6], [-4.48, 1.57, 7.6], [-2.24, 1.59, 9.7], [-4.48, 6.34, 9.7], [-4.49, 3.18, 9.66], [-2.24, 4.75, 9.66], [-4.48, 4.76, 11.92], [-2.24, 3.17, 11.92], [-2.24, 0.0, 11.92], [-4.48, 1.59, 11.92], [-2.24, 1.58, 14.16], [-4.48, 0.01, 14.16], [-4.49, 3.17, 14.15], [-2.24, 4.75, 14.15], [-4.47, 4.75, 16.37], [-2.23, 3.14, 16.35], [-2.23, -0.02, 16.4], [-4.47, 1.57, 16.42], [-2.29, 1.59, 18.64], [-4.48, 6.24, 18.64], [-4.46, 3.16, 18.56], [-2.25, 4.59, 18.51], [-8.97, 4.78, 7.42], [-6.72, 3.15, 7.41], [-6.72, 0.0, 7.6], [-0.0, 1.57, 7.6], [-6.73, 1.59, 9.7], [-0.0, 6.34, 9.7], [-0.0, 3.18, 9.66], [-6.73, 4.75, 9.66], [0.0, 4.76, 11.92], [-6.73, 3.17, 11.92], [-6.73, 0.0, 11.92], [0.0, 1.59, 11.92], [-6.72, 1.58, 14.17], [-8.96, -0.0, 14.17], [-8.96, 3.16, 14.15], [-6.72, 4.76, 14.16], [-8.97, 4.75, 16.4], [-6.73, 3.19, 16.42], [-6.72, 0.0, 16.4], [-8.96, 1.57, 16.39], [-6.72, 1.58, 18.6], [-8.99, -0.01, 18.66], [-8.94, 3.19, 18.51], [-6.67, 4.78, 18.58], [-0.98, 2.38, 30.76], [-0.99, 5.55, 30.55], [-8.46, 4.49, 28.26], [-2.49, 3.43, 28.38], [-0.98, 2.38, 25.8], [-0.98, 5.55, 25.8], [-8.47, 4.53, 23.47], [-2.43, 3.47, 23.47], [-0.85, 2.41, 21.16], [-1.07, 5.52, 21.06], [-3.97, 4.5, 30.76], [-3.98, 1.32, 30.55], [-2.48, 0.26, 28.26], [-5.47, 5.55, 28.38], [-3.97, 4.49, 25.8], [-3.97, 1.32, 25.8], [-2.46, 0.35, 23.38], [-5.32, 5.71, 23.54], [-3.97, 4.49, 21.16], [-4.13, 1.4, 20.92], [-6.96, 0.27, 30.76], [-6.97, 3.44, 30.55], [-5.47, 2.38, 28.26], [-8.46, 1.32, 28.38], [-6.96, 0.27, 25.8], [-6.96, 3.44, 25.8], [-5.46, 2.44, 23.43], [-8.31, 1.47, 23.51], [-6.95, 0.04, 21.2], [-6.92, 3.19, 20.93]], "largest_force_eV_per_A": 0.078}, "run_times": ["structure search with the learned potential PET-MAD and D3 (78 atoms): 114 s on 16 vCPUs (AMD EPYC).", "r²SCAN+rVV10 relaxation of a slab in our DFT code, 2 runs (48 to 78 atoms): 118 to 196 s each on 16 vCPUs (AMD EPYC, Intel Xeon).", "r²SCAN+rVV10 single point of a slab in our DFT code, 3 runs (30 to 78 atoms): 99 to 401 s each on 16 vCPUs (Intel Xeon).", "r²SCAN+rVV10 relaxation of a slab in our DFT code (30 atoms): 135 s on 16 vCPUs (Intel Xeon)."]}